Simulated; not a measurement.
{"formula": "Ti4GeN2S", "space_group": "P-6m2", "property": "electric field gradients and quadrupole couplings", "method": {"name": "r²SCAN", "program": "dft", "known_error": "In our tests on 74 crystals, 83 quadrupole couplings of various elements lay typically 10% from the measured ones, and within 25% four times in five, though small ones can be far off."}, "notes": ["The gradients are for atoms at rest. Vzz is the tensor's principal value of largest size. A coupling is the size of eQVzz/h, for the isotope's tabulated quadrupole moment Q (Stone, IAEA, INDC(NDS)-0833, 2021). A site's number counts its element's sites in the structure's order."], "caution": "Some of these results are doubtful; see the notes after them.", "structure": {"cell": {"a": 3.125, "c": 11.81}, "sites": [["Ti", "2g", 0, 0, 0.3557], ["Ti", "2h", "1/3", "2/3", 0.1715], ["Ge", "1a", 0, 0, 0], ["N", "2i", "2/3", "1/3", 0.2623], ["S", "1d", "1/3", "2/3", 0.5]], "relaxed_in": "r²SCAN", "starting_structure": "a calculated one from the Open Quantum Materials Database"}, "values": {"sites": {"Ti1": {"Vzz_1e21_V_per_m2": 0.63, "asymmetry": 0.0, "isotope": "49Ti", "quadrupole_coupling_size_MHz": 3.79, "highest_NQR_line_MHz": 0.812}, "Ti2": {"Vzz_1e21_V_per_m2": 0.56, "asymmetry": 0.0, "isotope": "49Ti", "quadrupole_coupling_size_MHz": 3.32, "highest_NQR_line_MHz": 0.712}, "Ge": {"Vzz_1e21_V_per_m2": -19.3, "asymmetry": 0.0, "isotope": "73Ge", "quadrupole_coupling_size_MHz": 91.4, "highest_NQR_line_MHz": 15.2}, "N": {"Vzz_1e21_V_per_m2": 0.0}, "S": {"Vzz_1e21_V_per_m2": 3.27, "asymmetry": 0.0, "isotope": "33S", "quadrupole_coupling_size_MHz": 5.48, "highest_NQR_line_MHz": 2.74}}}, "ground_state": {"method": "r²SCAN", "program": "dft", "energy_above_hull_meV_per_atom": 41, "magnetic_order": "none"}, "notes_on_the_results": {"notes": ["At N, Vzz is under 0.005 in size, and is counted as zero.", "At Ti1, Ti2, Ge and S, a coarser mesh of k-points may change the gradient by up to a quarter, or by 0.04 × 10²¹ V/m² where it is small."]}, "run_times": {"this_property": ["r²SCAN single point with electric field gradients (8 atoms, 4,732 k-points): 18 s on 16 vCPUs (AMD EPYC).", "r²SCAN single point with electric field gradients (8 atoms, 2,400 k-points): 30 s on 4 vCPUs (AMD EPYC).", "Together these used 6.8 vCPU-minutes."]}}